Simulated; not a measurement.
{"title": "CH₂F₂ breaking its C–F bond, on bare rutile GeO₂(110)", "sort": "an etchant's dissociation", "process": "chemical etching, by neutral molecules or atoms in a vacuum, with no ions, light or solvent", "equation": "the surface + CH₂F₂(g) → CH₂F (on 1 O) + F (on 1 Ge)", "notation": "A star marks an atom that is bound to the rest of the solid, a dot a dangling bond, and (g) one molecule or atom in the gas.", "surface": "bare rutile GeO₂(110).", "molecules": ["CH₂F₂, difluoromethane"], "series": [{"series": "A molecule breaks one of its bonds on a bare surface (the surface: bare rutile GeO₂(110))", "what_changes": "the etchant", "here": "CH₂F₂"}, {"series": "A molecule breaks one of its bonds on a bare surface (the etchant: CH₂F₂)", "what_changes": "the surface and its site", "here": "bare rutile GeO₂(110)"}], "method": {"slab": "The slab was cut from the bulk crystal, with 4 trilayers, of which the lowest 2 are held. Its back is bare and relaxed. For this record DFT relaxed all but the 72 held atoms of the slab's 144 (Ge₄₈O₉₆), in a periodic cell of 10.62 by 10.62 Å at 72° (1.07 nm²) that is 27.5 Å high. The cell's sides and the held atoms' places were set beforehand, with our DFT code, another plane-wave PAW code.", "dft": "Plane-wave PAW DFT in VASP 6.6.1, with a cutoff of 500 eV, the Γ point alone, Gaussian smearing of 0.01 eV and a dipole correction. Each gas is one molecule in a box, at the same cutoff. The PAW datasets are VASP's C_GW_new, F_GW_new, Ge_d, H_GW and O_GW_new, whose projectors are applied in real space on slabs. Structures were converged on r²SCAN+rVV10's own forces, to 0.03 eV/Å unless a doubt says otherwise, by our optimiser, in which a learned potential only chooses the next point. Each energy is then a single point from a fresh start, with its total moment held at a whole number. Where a closed shell on a slab had orbitals that polarise easily, or a narrow gap, a start with opposed moments was tried too, and a triplet if that won, if the gap was narrow or, in r²SCAN+rVV10, if one atom had filled and empty levels close together. A molecule with a small gap was tried at other total moments. Other methods began from r²SCAN+rVV10's moments, and on a slab kept an open shell's total. The lowest state is given, and that search can miss a lower one. The values in HSE06-D3(BJ), rev-vdW-DF2 and RPBE are such single points on r²SCAN+rVV10's structures, and not those methods' own minima or saddles. RPBE has no dispersion term, so can put a state that dispersion binds, as it does a large adsorbed molecule, far too high. Short launches in RPBE start each run, seed its spins, and print the charges of r²SCAN+rVV10's orbitals, which they then hold still. Their energies and forces, of which VASP can warn, aren't used. HSE06's exact exchange is on VASP's coarser grid (PRECFOCK = Fast), which by an estimate puts about 1% of such cases off by 0.02 to 0.05 eV, or over 10% of a small value.", "search": "Paths were searched with the potential PET-MAD (PET-MAD-S 1.6, learned from r²SCAN without spin), with D3(BJ) added. From 1 choice of reacting atoms it relaxed 97 poses with the bonds half made, tried to climb from 3 of them to saddles, and drove the bonds from 10 other starts, and found 13 paths, repeats included. 6 of the lowest paths were then tried in DFT. The record gives one that runs downhill from the gas if there is one, and otherwise the lowest, preferring those without side reactions. Each saddle has a negative curvature in DFT, and was followed down on both sides. A lower path, or another reaction altogether, may exist. Any barrier between the gas and the path's start wasn't searched for in DFT. Beside those counts, a second search from 25 new starts, with another learned potential, offered DFT two further paths. The path that is given came from it. The lowest product was sought from poses of the whole gas, and then by 206 relaxations in another learned potential, with the fragments set down at random sites or as in like cases' products. DFT relaxed 2 of the forms that those searches gave. The times that are listed leave out those searches' runs on the potentials.", "zero_point_terms": "They are harmonic, from the vibrations of 14 atoms at and around the reacting bonds, with all the others held. DFT's are from central differences of 0.03 Å, which soften the turning of an X–H, so that a free H₂'s or HF's reads up to about 200i cm⁻¹. "}, "known_errors": ["This sort of step hasn't been checked against measurements. Where 17 saddles from the same search were set against experiments, mostly for small molecules on silicon and metals, r²SCAN+rVV10's energy from the gas was off by 0.38 eV on average (70% of their mean size), and too low in 16. These checks, and any counts of repeated searches, are from calculations in our DFT code, another code. The quickest 26 of 28 steps that were searched afresh in both codes had the same sort of outcome, though in one a search found only a part of the path. Their r²SCAN+rVV10 barriers and other energies differed by a mean 0.018 eV (under 2%), and by at most 0.05 eV but for two reaction energies (0.13 and 0.28 eV), whose searches probably found different products. The other 2 weren't compared.", "In a random 44 steps with a whole barrier, a harder search from another seed moved that by a mean 0.04 eV (3%), and lowered no highest saddle by over 0.05 eV, but in two it found only a barrier 0.3 or 0.5 eV (5 or 48%) higher. Of eight with a partial or stray path, it lowered one by 1.05 eV (75% of those barriers' mean). Of 11 with no barrier, it gave a saddle in one. ", "Energies are electronic ones, extrapolated to no smearing, with no zero-point, thermal or entropy terms and no spin–orbit coupling. They hold for this slab and coverage, and the slab's size wasn't varied for this case.", "The usual search tries only some starts, at nearby pairs of sites, so for a dissociation it can miss a much easier route, such as an attack from another side or by a farther atom."], "doubts": ["Binding on this face changes with the number of layers. On the bare slab, split water is bound about 0.1 eV (7%) more weakly than with five or six."], "reacting_bonds": {"mechanism_searched": "One C–F bond parts. The halves were drawn towards open atoms of the surface, but are free to end anywhere, or to part further.", "site_and_mechanism": "with F drawn to Ge and C to O", "bonds_to_break": ["F148–C145"], "pairs_that_the_search_drew_together": ["Ge115–F148", "O139–C145"]}, "outcome": "One saddle was found on the path.", "values": [{"quantity": "barrier", "definition": "The energy of the saddle less that of the adsorbed complex. The path itself starts 0.18 eV above the latter, and no barrier between those two was calculated.", "eV": {"r²SCAN+rVV10": 1.26, "HSE06-D3(BJ)": 1.39, "rev-vdW-DF2": 1.2, "RPBE": 1.27}, "agreement": "The slab's 3 methods with dispersion span 0.19 eV, or 15% of r²SCAN+rVV10's value.", "zero_point_term_to_add_eV": {"r²SCAN+rVV10": -0.04}}, {"quantity": "saddle's energy from the gas", "definition": "The energy of the saddle less that of the reactants apart. It's negative where the saddle lies below the gas's level.", "eV": {"r²SCAN+rVV10": 0.41, "HSE06-D3(BJ)": 0.76, "rev-vdW-DF2": 0.58, "RPBE": 1.41}, "agreement": "The slab's 3 methods with dispersion agree on the sign, and span 0.35 eV, or 85% of r²SCAN+rVV10's value. RPBE, without dispersion, has the same sign as r²SCAN+rVV10.", "zero_point_term_to_add_eV": {"r²SCAN+rVV10": 0.01}}, {"quantity": "reverse barrier", "definition": "The energy of the saddle less that of the path's end.", "eV": {"r²SCAN+rVV10": 2.44, "HSE06-D3(BJ)": 2.63, "rev-vdW-DF2": 2.28, "RPBE": 2.28}, "agreement": "The slab's 3 methods with dispersion span 0.35 eV, or 14% of r²SCAN+rVV10's value.", "zero_point_term_to_add_eV": {"r²SCAN+rVV10": -0.05}}, {"quantity": "largest rise", "definition": "Each method's own largest rise from one state to a later one, between the reactants and the products, among the states that it calculated. In r²SCAN+rVV10 it's from the adsorbed complex to the saddle.", "eV": {"r²SCAN+rVV10": 1.26, "HSE06-D3(BJ)": 1.39, "rev-vdW-DF2": 1.2, "RPBE": 1.41}, "agreement": "The slab's 3 methods with dispersion span 0.19 eV, or 15% of r²SCAN+rVV10's value.", "zero_point_term_to_add_eV": {"r²SCAN+rVV10": -0.04}}, {"quantity": "adsorption energy", "definition": "The energy of the adsorbed complex less that of the reactants apart. It's negative where the gas binds, before it reacts. Only places near the reacting sites were searched.", "eV": {"r²SCAN+rVV10": -0.85, "HSE06-D3(BJ)": -0.63, "rev-vdW-DF2": -0.63, "RPBE": 0.14}, "agreement": "The slab's 3 methods with dispersion agree on the sign, and span 0.22 eV, or 26% of r²SCAN+rVV10's value. RPBE, without dispersion, has the opposite sign to r²SCAN+rVV10.", "zero_point_term_to_add_eV": {"r²SCAN+rVV10": 0.05}}, {"quantity": "reaction energy", "definition": "The energy of the path's end less that of the reactants apart. It's negative where the step releases energy. The product is the minimum in which this path ends, and may not be the lowest.", "eV": {"r²SCAN+rVV10": -2.03, "HSE06-D3(BJ)": -1.87, "rev-vdW-DF2": -1.71, "RPBE": -0.87}, "agreement": "The slab's 3 methods with dispersion agree on the sign, and span 0.32 eV, or 16% of r²SCAN+rVV10's value. RPBE, without dispersion, has the same sign as r²SCAN+rVV10.", "zero_point_term_to_add_eV": {"r²SCAN+rVV10": 0.06}}], "rate_constants": {"about": "log₁₀ of rates in s⁻¹ over one saddle at one site, by harmonic transition-state theory. Each takes its method's energies, and r²SCAN+rVV10's quantum vibrations of the atoms that the zero-point terms cover, with those under 50 cm⁻¹ raised to that. The spread is that of the methods with dispersion. It isn't the whole error, since tunnelling, other paths, anharmonic motion and the other atoms' entropy are left out. None is given where a barrier is too low for the theory, or from a molecule that the method binds by under 3kT. They haven't been checked against measurements, and aren't rates of growth or etching.", "tables": [{"of": "From the gas over the saddle. It's for a free site and an ideal gas at 1 Torr, and holds while adsorbed molecules mostly desorb again. None is given where they would mostly fill the site.", "rates": [{"celsius": 25, "log10_per_second": {"r²SCAN+rVV10": null, "HSE06-D3(BJ)": -12.6, "rev-vdW-DF2": -9.5, "RPBE": -23.5}}, {"celsius": 250, "log10_per_second": {"r²SCAN+rVV10": -3.4, "HSE06-D3(BJ)": -6.8, "rev-vdW-DF2": -5.0, "RPBE": -13.0}, "spread_in_decades": 3.4}, {"celsius": 600, "log10_per_second": {"r²SCAN+rVV10": -1.4, "HSE06-D3(BJ)": -3.5, "rev-vdW-DF2": -2.4, "RPBE": -7.2}, "spread_in_decades": 2.1}]}, {"of": "From the adsorbed complex over the saddle. The molecule can desorb instead, so this doesn't rank gases by how readily they react.", "rates": [{"celsius": 25, "log10_per_second": {"r²SCAN+rVV10": -8.5, "HSE06-D3(BJ)": -10.7, "rev-vdW-DF2": -7.5, "RPBE": null}, "spread_in_decades": 3.2}, {"celsius": 250, "log10_per_second": {"r²SCAN+rVV10": 0.5, "HSE06-D3(BJ)": -0.8, "rev-vdW-DF2": 1.0, "RPBE": null}, "spread_in_decades": 1.8}, {"celsius": 600, "log10_per_second": {"r²SCAN+rVV10": 5.3, "HSE06-D3(BJ)": 4.5, "rev-vdW-DF2": 5.6, "RPBE": null}, "spread_in_decades": 1.1}]}, {"of": "Backwards from the path's end over the saddle.", "rates": [{"celsius": 25, "log10_per_second": {"r²SCAN+rVV10": -28.1, "HSE06-D3(BJ)": -31.4, "rev-vdW-DF2": -25.4, "RPBE": -25.3}, "spread_in_decades": 6.0}, {"celsius": 250, "log10_per_second": {"r²SCAN+rVV10": -10.6, "HSE06-D3(BJ)": -12.5, "rev-vdW-DF2": -9.1, "RPBE": -9.0}, "spread_in_decades": 3.4}, {"celsius": 600, "log10_per_second": {"r²SCAN+rVV10": -1.2, "HSE06-D3(BJ)": -2.4, "rev-vdW-DF2": -0.3, "RPBE": -0.3}, "spread_in_decades": 2.1}]}]}, "notes": ["A separate search over sites and conformers found no product of this equation alone that lies more than 0.05 eV below this path's."], "states": {"about": "All of these are r²SCAN+rVV10's, unless a key names another method. An atom's number is its place in the cell, and a bonded neighbour is any atom within about 1.3 times the sum of the covalent radii, which at a saddle can be a mere contact. Energies count from the surface before the step, with any arriving gas far away. An imaginary wavenumber is from DFT's curvature along a direction that the optimiser's model gave, so its size is roughly a lower limit. Stiff vibrations are the harmonic ones above 1300 cm⁻¹, of the atoms around the reacting bonds alone. A slab's gap and edges are those of the whole thin slab at its k-points, surface states and underside included, so they aren't the material's own. Where a molecule has no bound empty level, its LUMO is a state of its box. The dipole is the whole cell's, and is positive where its positive end is on top. Bader's charges are from VASP's smooth valence density, in basins that critic2 found, and in tests lay up to 0.23 e from those of our DFT code (about 6% of Si's, and 10% of H's). ", "in_order": [{"state": "the surface before the step", "is": "a minimum", "bonded_neighbours_Å": {"Ge115": "O103 1.80, O132 1.87, O127 1.87, O138 1.87, O133 1.87", "O139": "Ge121 1.79, Ge126 1.79"}, "bader_charges_e": {"Ge115": 2.5, "O139": -1.21}, "gap_eV": {"r²SCAN+rVV10": 2.26, "HSE06-D3(BJ)": 3.49}, "band_edges_from_the_vacuum_eV": {"r²SCAN+rVV10": {"highest_filled": -8.28, "lowest_empty": -6.02}, "HSE06-D3(BJ)": {"highest_filled": -9.17, "lowest_empty": -5.68}}, "dipole_e_Å": -0.01}, {"state": "the arriving gas", "is": "a molecule of CH₂F₂", "lengths_Å": {"F148–C145": 1.36}, "stiff_vibrations_per_cm": [1437, 1518, 3028, 3103], "bonded_neighbours_Å": {"C145": "H146 1.09, H147 1.09, F148 1.36, F149 1.36", "F148": "C145 1.36"}, "bader_charges_e": {"C145": 1.16, "F148": -0.67}, "homo_lumo_gap_eV": {"r²SCAN+rVV10": 8.4, "HSE06-D3(BJ)": 9.16}}, {"state": "the adsorbed complex", "is": "a minimum off the path, the lowest that was found with the gas whole, which may lie at another site", "energy_eV": -0.85, "lengths_Å": {"F148–C145": 1.38, "F149–Ge120": 2.44, "F148–Ge115": 2.49}, "stiff_vibrations_per_cm": [1412, 1507, 3091, 3194], "bonded_neighbours_Å": {"Ge115": "O103 1.81, O132 1.86, O138 1.86, O127 1.87, O133 1.87", "Ge120": "O108 1.82, O132 1.86, O138 1.86, O131 1.87, O137 1.87", "C145": "H147 1.09, H146 1.09, F148 1.38, F149 1.39", "F148": "C145 1.38", "F149": "C145 1.39"}, "bader_charges_e": {"Ge115": 2.52, "Ge120": 2.52, "C145": 1.03, "F148": -0.67, "F149": -0.67, "sum over the atoms from the gas": 0.02}, "gap_eV": {"r²SCAN+rVV10": 2.3, "HSE06-D3(BJ)": 3.53}, "dipole_e_Å": 0.48}, {"state": "the path's start", "is": "a minimum", "energy_eV": -0.67, "lengths_Å": {"F148–C145": 1.43, "Ge115–F148": 2.23, "O139–C145": 2.86}}, {"state": "the saddle", "is": "a saddle", "energy_eV": 0.41, "lengths_Å": {"F148–C145": 2.05, "Ge115–F148": 1.86, "O139–C145": 2.25}, "imaginary_wavenumber_per_cm": 223, "stiff_vibrations_per_cm": [1460, 3165, 3385], "bonded_neighbours_Å": {"Ge115": "F148 1.86, O132 1.87, O127 1.87, O133 1.90, O138 1.90, O103 1.94", "O139": "Ge121 1.84, Ge126 1.84", "C145": "H147 1.08, H146 1.08, F149 1.28", "F148": "Ge115 1.86"}, "bader_charges_e": {"Ge115": 2.58, "O139": -1.2, "C145": 0.8, "F148": -0.68, "sum over the atoms from the gas": 0.01}, "gap_eV": {"r²SCAN+rVV10": 2.31, "HSE06-D3(BJ)": 3.55}, "dipole_e_Å": 0.52}, {"state": "the path's end", "is": "a minimum", "energy_eV": -2.03, "lengths_Å": {"F148–C145": 3.34, "Ge115–F148": 1.75, "O139–C145": 1.4}, "stiff_vibrations_per_cm": [1419, 1487, 3066, 3150], "bonded_neighbours_Å": {"Ge115": "F148 1.75, O132 1.89, O127 1.89, O133 1.91, O138 1.91, O103 2.00", "O139": "C145 1.40, Ge121 1.93, Ge126 1.93", "C145": "H147 1.09, H146 1.09, F149 1.38, O139 1.40", "F148": "Ge115 1.75"}, "bader_charges_e": {"Ge115": 2.6, "O139": -1.24, "C145": 1.02, "F148": -0.73, "sum over the atoms from the gas": -0.1}, "gap_eV": {"r²SCAN+rVV10": 2.32, "HSE06-D3(BJ)": 3.56}, "dipole_e_Å": 0.17}]}, "structures": {"about": "Positions in Å of the reacting groups and the atoms that hold them, with the vacuum along +z. The minima and saddles are r²SCAN+rVV10's. The slab is periodic in its plane, so two bonded atoms may be printed a cell apart.", "the path's start": "O103 8.80 2.52 14.71; Ge115 8.80 2.52 16.55; Ge121 11.78 0.84 16.84; Ge126 9.45 -0.84 16.84; O127 9.29 4.31 16.74; O132 6.94 2.61 16.74; O133 10.65 2.43 16.75; O138 8.30 0.73 16.75; O139 10.61 0.01 17.92; C145 9.36 1.77 19.80; H146 10.43 1.84 19.66; H147 8.94 0.77 19.68; F148 8.76 2.58 18.77; F149 8.97 2.33 20.95", "the saddle": "O103 8.80 2.52 14.75; Ge115 8.76 2.57 16.69; Ge121 11.79 0.86 16.79; Ge126 9.43 -0.85 16.79; O127 9.30 4.36 16.66; O132 6.89 2.62 16.66; O133 10.65 2.44 16.78; O138 8.29 0.73 16.78; O139 10.65 -0.05 17.91; C145 9.73 1.24 19.51; H146 10.54 1.80 19.07; H147 8.94 0.65 19.07; F148 8.67 2.70 18.54; F149 9.76 1.20 20.79", "the path's end": "O103 8.79 2.52 14.75; Ge115 8.80 2.51 16.76; Ge121 11.84 0.91 16.71; Ge126 9.37 -0.88 16.71; O127 9.33 4.33 16.72; O132 6.92 2.58 16.72; O133 10.71 2.41 16.65; O138 8.30 0.67 16.65; O139 10.59 0.05 17.90; C145 10.78 -0.22 19.26; H146 11.31 0.63 19.71; H147 9.81 -0.44 19.72; F148 8.87 2.42 18.50; F149 11.58 -1.34 19.39"}, "run_times": ["search for the step's paths with the learned potential PET-MAD and D3(BJ) (149 atoms): 1,540 s on 16 vCPUs (AMD EPYC).", "starts for a second search with the learned potential PET-MAD and D3(BJ) (149 atoms): 341 s on 8 vCPUs (Intel Xeon).", "searches for saddles and their ends with a learned potential, and not DFT (149 atoms): 19 s on one shared H100.", "single points on a second search's paths with the learned potential PET-MAD and D3(BJ) (149 atoms): 97 s on 4 vCPUs (AMD EPYC).", "r²SCAN+rVV10 relaxation in VASP, with the learned potential PET-MAD choosing the steps, 5 runs (144 to 149 atoms): 778 to 1,515 s each on 32 vCPUs (AMD EPYC, Intel Xeon).", "r²SCAN+rVV10 single point in VASP, after a rough start in RPBE, 8 runs (144 to 149 atoms): 471 to 1,075 s each on 32 vCPUs (AMD EPYC, Intel Xeon).", "r²SCAN+rVV10 relaxation of a molecule in VASP, with the learned potential PET-MAD choosing the steps (5 atoms): 182 s on 8 vCPUs (AMD EPYC).", "r²SCAN+rVV10 single point of a molecule in VASP, after a rough start in RPBE (5 atoms): 83 s on 8 vCPUs (Intel Xeon).", "r²SCAN+rVV10 search for saddles and their ends in VASP, with the learned potential PET-MAD choosing the steps (149 atoms): 22,109 s on 32 vCPUs (Intel Xeon).", "rev-vdW-DF2 single point of a molecule in VASP, after a rough start in RPBE (5 atoms): 37 s on 8 vCPUs (AMD EPYC).", "RPBE single point of a molecule in VASP, after a rough start in RPBE (5 atoms): 20 s on 8 vCPUs (AMD EPYC).", "HSE06-D3(BJ) single point of a molecule in VASP, after a rough start in RPBE (5 atoms): 31 s on 8 vCPUs (AMD EPYC).", "rev-vdW-DF2 single point in VASP, after a rough start in RPBE, 4 runs (144 to 149 atoms): 458 to 841 s each on 16 vCPUs (AMD EPYC).", "RPBE single point in VASP, after a rough start in RPBE, 4 runs (144 to 149 atoms): 375 to 711 s each on 16 vCPUs (AMD EPYC).", "HSE06-D3(BJ) single point in VASP, after a rough start in RPBE, 4 runs (144 to 149 atoms): 1,111 to 1,520 s each on 32 vCPUs (AMD EPYC, Intel Xeon).", "r²SCAN+rVV10 force constants by finite differences in VASP, 4 runs (144 to 149 atoms): 13,425 to 34,305 s each on 32 vCPUs (AMD EPYC, Intel Xeon).", "r²SCAN+rVV10 force constants by finite differences in VASP (5 atoms): 788 s on 8 vCPUs (AMD EPYC)."]}